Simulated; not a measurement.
{"formula": "Fr2SnBi2", "space_group": "Ibam", "property": "relaxed structure and formation energy", "method": {"name": "r²SCAN+rVV10", "program": "our DFT code", "known_error": "On compounds with a large volume per atom in our tests, it missed measured formation enthalpies by 0.06 eV per atom and volumes by 1.7% on average."}, "notes": ["A learned potential took the relaxation's first steps, and DFT finished it. No distortion of lower symmetry was looked for, except any that an order of spins or orbitals brings, so the crystal may be unstable against one.", "The values with spin–orbit coupling rest on a further run, with no atom moved. All the others leave it out. In our tests on six compounds, our DFT code and VASP differed by 0.01 eV per atom on average in the coupling's effect on the formation energy.", "The hull is built from a list of measured and predicted phases of these elements, in the same method. Most of those were relaxed by a learned potential and then loosely by DFT, which in a few left the potential's cell as it was.", "Our list of phases has no other structure of this formula, so none was compared.", "Nearly all the compounds of Fr from which the hull is built are copies of like elements' compounds, so a missing competing phase is likelier than usual.", "Francium has no stable isotope, so this crystal is radioactive.", "Its two gaps alone don't show whether spin–orbit coupling has inverted the bands.", "Without spin–orbit coupling, the gap in r²SCAN+rVV10 of a compound of Pb, Bi or Po can be far wider than the real one, as it is in PbTe and Bi₂Te₃.", "With spin–orbit coupling a gap in r²SCAN+rVV10 is usually too narrow, unless the bands are inverted, so it needn't be nearer the real one than the gap without."], "caution": "Some of these results are doubtful; see the notes after them.", "structure": {"cell": {"a": 8.285, "b": 15.933, "c": 7.635}, "sites": [["Fr", "8j", 0.1693, 0.3599, 0], ["Sn", "4a", 0, 0, 0.25], ["Bi", "8j", 0.1744, 0.1057, 0]], "relaxed_in": "r²SCAN+rVV10", "before_relaxation": {"source": "a guess, made by putting other elements into another crystal's structure, with its cell estimated from like compounds, by learned potentials and a fit to DFT's volumes", "space_group": "Ibam", "cell": {"a": 8.466, "b": 16.19, "c": 7.88}, "sites": [["Fr", "8j", 0.1775, 0.3615, 0], ["Sn", "4a", 0, 0, 0.25], ["Bi", "8j", 0.177, 0.1043, 0]]}}, "values": {"formation_energy_eV_per_atom": -0.396, "energy_above_hull_meV_per_atom": 2, "band_gap_eV": 0.41, "gap_is_direct": false, "least_direct_gap_eV": 0.72, "density_g_per_cm3": 6.48, "volume_Å3_per_atom": 50.39, "magnetic_order": "none", "formation_energy_with_spin_orbit_eV_per_atom": -0.409, "band_gap_with_spin_orbit_eV": 0.21, "least_direct_gap_with_spin_orbit_eV": 0.23, "dimensions_of_bonding": 3, "is_polar": false, "nearest_neighbours_Å": {"Sn–Bi": 2.93, "Fr–Sn": 4.02}, "neighbours": {"Fr": "2 Sn at 4.02 Å, 6 Bi at 4.05 to 4.22 Å and 2 Fr at 4.74 Å", "Sn": "4 Bi at 2.93 Å, 2 Sn at 3.82 Å and 4 Fr at 4.02 Å", "Bi": "2 Sn at 2.93 Å (81° apart) and 6 Fr at 4.05 to 4.22 Å"}, "lowest_mixture_of_other_formulas": [{"formula": "FrBi", "space_group": "P2_1/c", "share_of_atoms": 0.73, "formation_energy_eV_per_atom": -0.482, "structure_is_by_analogy": true}, {"formula": "Fr4Sn23", "space_group": "Pm-3n", "share_of_atoms": 0.235, "formation_energy_eV_per_atom": -0.196, "structure_is_by_analogy": true}, {"formula": "Bi", "share_of_atoms": 0.035}], "energy_above_that_mixture_meV_per_atom": 2}, "notes_on_the_results": {"notes": ["With a gap as narrow as this crystal's, r²SCAN+rVV10 can put the wrong valley lowest, as it does in Ge.", "The formation energy is relative to bcc Fr (a calculated form, as the solid has never been made), grey Sn and rhombohedral Bi.", "The relaxed crystal is itself among the listed phases, one built by analogy with a form of Cs₂SnAs₂.", "No moments survive from a start with parallel spins.", "The band gap is indirect, from the zone-boundary point k = (0, 1, 0) to Γ. The least direct gap lies at Γ. Here k is in the reciprocal axes of the conventional cell."]}, "run_times": {"relaxation_and_ground_state": ["The learned potential PET-MAD, first guess at the structure, which DFT may not use (10 atoms): 11 s on 4 vCPUs (Intel Xeon).", "Our DFT code, r²SCAN+rVV10 single point, 2 runs (10 atoms): 52 s (32 k-points) and 54 s (16 k-points, spin-polarised) on 4 vCPUs.", "Our DFT code, r²SCAN+rVV10 relaxation, 2 runs (10 atoms): 32 s (75 k-points, 2 steps) and 51 s (32 k-points, 6 steps) on 16 vCPUs.", "Our DFT code, r²SCAN+rVV10 single point with band energies (10 atoms, 48 k-points, bands at 63 k-points): 42 s on 16 vCPUs (Intel Xeon).", "Our DFT code, r²SCAN+rVV10 single point with band energies (10 atoms, 48 k-points, bands at 8 k-points): 30 s on 4 vCPUs (AMD EPYC).", "Our DFT code, r²SCAN+rVV10+SOC single point with band energies, 2 runs (10 atoms, 32 k-points): 64 s (bands at 10 k-points) and 12 min (with a search for the band edges over many further k-points) on 16 vCPUs.", "Together these used 4.2 vCPU-hours."]}}